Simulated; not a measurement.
{"material": "amorphous SiO₂/largely crystalline HfO₂ with an oxide layer of 50% In and 50% Nb, at 10.9×10¹⁴ cations/cm²", "family": "thinner and thicker dipole layers between amorphous silica and largely crystalline hafnia", "design": {"dopant": "Nb", "codopant": "In", "share": 50, "cations": 12}, "added_cations_1e14_per_cm2": {"In": 5.44, "Nb": 5.44}, "method": "Learned potentials made this structure. NEP89 quenched the two films, and PET-MAD relaxed them, and then, with every mass set to 25 u, melted the middle of the stack at 5000 K, held it at 3200 K for 4.5 ps, cooled it to 1400 K in 9 ps and then to 100 K, and relaxed it. r²SCAN at 500 eV (PAW, Γ point, dipole correction) then relaxed it for up to 12 steps, towards 0.12 eV/Å. Atoms tagged 0 stayed where the potentials put them, and those tagged 2 moved as one body. The undoped stacks' and crystalline oxides' values were calculated beforehand in the DFT code, with the same PAW files. A threshold shift is the vacuum step of a blank, which is the same stack with a layer of HfO₂, less this stack's. The blank's layer has as many cations as this one. What HSE06 adds to the blank is taken from a blank with eight. No cell was tested for whether bonds still join the silica to the hafnia.", "check_against_measurements": "At this dose the method failed its check. With La, Al and Y, mean shifts from the blank were 0.37 V off, where predicting no shift gives 0.29, though the three came out in the measured order. From the stack with no layer, which wasn't the check's zero, they were 0.20 V off. The measured values were interpolated or scaled from other doses, and the other elements and quantities are unchecked at this one. No measured shift was compared for In. No measured shift was compared for Nb.", "limits": "There is no silicon channel, gate metal or fixed charge, and the layer was put at the interface by hand. The potentials have no explicit long-range electrostatics. PET-MAD's energies favour large dipoles more than r²SCAN's do, so it probably exaggerates differences between layers. The slab's free faces can set its gap. The melt's height is fixed by an assumed volume for each oxide, which the added thickness mostly repeats.", "note": "This is one small glass. Its step scatters from glass to glass by 0.6 to 1.2 V, depending on the layer, so only the mean of many is a prediction. A state's shares are as the DFT code divides it among the atoms, and another division would give other shares.", "zero_of_the_shifts": "The blank only adds HfO₂ to HfO₂, which should shift nothing, yet its vacuum step lies 0.41 ± 0.05 V from that of the stack with no layer, for an unknown cause. So the zero of these shifts is unsure by about that much, and those from the blank were mostly more negative than the measured ones. This layer's mean shift is negative from the blank and positive from the stack with no layer, so the calculation doesn't show which way it moves a threshold.", "threshold_shift_of_all_cells_V": {"mean": -0.185, "standard_error": 0.071, "cells": 127, "mean_from_the_stack_with_no_layer": 0.226}, "r2SCAN": {"vacuum_step_hafnia_less_silica_eV": -2.362, "slab_gap_eV": 2.575, "highest_filled_state_shares": {"Si": 0.04, "O": 0.95, "Hf": 0.0, "In": 0.01, "Nb": 0.0}, "lowest_empty_state_shares": {"Si": 0.0, "O": 0.32, "Hf": 0.03, "In": 0.08, "Nb": 0.56}, "threshold_shift_V": 0.909, "largest_force_left_eV_per_angstrom": 0.068, "dopants": {"In": {"effective_coordination_number": 4.44, "oxygen_bond_angstrom": 2.108, "share_of_its_oxygens_on_Si": 0.58, "share_of_its_oxygens_on_Hf": 0.46}, "Nb": {"effective_coordination_number": 4.76, "oxygen_bond_angstrom": 1.922, "share_of_its_oxygens_on_Si": 0.29, "share_of_its_oxygens_on_Hf": 0.5}}, "Si_O_Si_bridges": 37, "oxygens_on_one_Si": 22, "O_O_bonds": 0}, "structure_from_the_learned_potentials": {"cell_angstrom": [10.5, 10.5, 31.0], "elements": "Si O O O O Si O Si O O O O O O O O Si O O O O Si Si O Si Si Si Si O O O O O O O O O Si O O O Si Si O O O Si O Si Si Si Si O O Si O O O O O O O Si Si O O Si Si O Si O O O O O O O Hf O O O O O O Hf Hf Hf Hf Hf Hf Hf O O Hf Hf Hf Hf Hf Hf Hf Hf Hf Hf O O O O O Hf O O O Hf O O Hf O O O O O O O O O O O O O Hf O O Hf O O O O O Hf O O O O O O O O O O O O In In O O O O O O Nb Nb O In O O Nb O O O O O In Nb O In Nb In O Nb O", "tags": "000001100110010111111111100010001000000110111110011101001001010011111110221112121112121112222121111112212212211121221112221222122211222211122112111111111111111111111111111111111111", "positions_angstrom": [[9.438, 1.567, 7.374], [3.667, 6.087, 7.534], [10.252, 8.343, 5.754], [7.912, 2.169, 7.527], [0.241, 3.894, 8.655], [2.889, 8.902, 13.456], [8.148, 2.399, 19.313], [0.986, 3.529, 7.282], [6.335, 0.138, 7.289], [6.584, 5.413, 11.395], [5.568, 0.154, 11.276], [3.45, 8.221, 9.057], [4.907, 9.695, 5.397], [1.653, 2.366, 10.456], [9.073, 8.654, 8.253], [4.534, 4.302, 15.013], [9.361, 6.331, 14.359], [2.126, 2.324, 13.064], [10.178, 7.366, 15.336], [7.14, 9.33, 12.94], [4.45, 9.326, 13.333], [6.295, 6.825, 10.668], [0.309, 0.658, 16.554], [2.532, 7.549, 12.702], [9.836, 4.789, 9.668], [6.342, 1.71, 7.644], [2.511, 9.424, 8.467], [1.383, 8.343, 5.957], [10.455, 0.7, 11.346], [2.467, 2.821, 7.404], [5.47, 8.047, 7.337], [5.261, 2.635, 6.828], [6.63, 2.665, 11.431], [9.355, 0.16, 6.594], [1.267, 4.969, 6.608], [10.402, 2.577, 6.518], [9.43, 6.233, 8.994], [3.481, 10.419, 5.809], [10.253, 1.352, 8.768], [1.796, 10.351, 9.568], [5.453, 6.421, 9.359], [2.72, 5.62, 6.287], [2.651, 2.979, 11.615], [8.43, 4.022, 10.048], [5.796, 1.779, 9.177], [5.45, 7.923, 11.475], [9.003, 3.587, 14.066], [7.583, 8.795, 6.008], [6.082, 9.27, 6.473], [5.502, 1.702, 10.769], [5.684, 9.343, 12.264], [9.133, 7.708, 9.542], [2.229, 6.995, 5.523], [5.594, 9.585, 16.755], [9.071, 9.065, 6.665], [2.196, 9.582, 5.238], [9.783, 2.245, 13.752], [1.453, 8.596, 7.563], [3.56, 4.339, 5.621], [7.678, 7.625, 10.319], [3.37, 10.364, 7.449], [4.148, 9.608, 19.187], [4.518, 7.212, 8.346], [3.714, 2.834, 6.308], [10.012, 3.459, 17.317], [0.084, 4.994, 11.04], [5.136, 0.688, 16.486], [7.468, 4.038, 11.356], [10.097, 8.352, 10.648], [0.793, 1.074, 9.988], [4.093, 2.335, 11.222], [3.457, 1.497, 5.378], [0.362, 9.717, 23.735], [3.866, 1.943, 23.943], [2.256, 8.558, 22.116], [9.975, 4.824, 14.527], [3.514, 7.498, 20.229], [7.365, 0.471, 25.324], [2.118, 3.246, 22.109], [7.361, 9.717, 23.737], [1.72, 5.877, 21.288], [6.937, 4.996, 20.702], [1.142, 10.421, 20.104], [5.613, 6.878, 25.755], [7.278, 3.082, 21.06], [3.864, 0.469, 25.322], [0.332, 4.27, 21.607], [7.805, 9.655, 21.089], [1.671, 6.984, 19.437], [2.113, 8.308, 24.22], [9.114, 3.061, 24.239], [9.112, 4.435, 25.708], [2.114, 1.621, 25.759], [7.755, 6.499, 21.802], [5.613, 8.308, 24.219], [0.392, 9.306, 21.612], [4.692, 8.057, 17.834], [8.07, 2.84, 17.28], [2.775, 0.682, 19.036], [3.849, 2.838, 21.111], [4.255, 9.414, 21.242], [7.362, 5.727, 25.334], [3.862, 5.728, 25.333], [9.002, 8.331, 22.2], [9.112, 6.876, 25.754], [5.612, 9.682, 25.686], [2.494, 8.748, 15.069], [2.111, 4.435, 25.708], [5.614, 3.06, 24.24], [5.737, 6.749, 18.851], [1.14, 1.137, 15.271], [5.378, 7.765, 22.091], [0.363, 5.727, 25.332], [6.009, 10.332, 21.218], [3.861, 4.468, 23.754], [0.364, 0.471, 25.322], [3.777, 0.96, 17.313], [5.622, 2.797, 22.161], [6.586, 1.34, 17.019], [0.362, 4.469, 23.753], [5.613, 4.436, 25.708], [7.364, 4.469, 23.753], [5.572, 3.017, 19.67], [0.363, 1.946, 23.944], [9.116, 9.68, 25.687], [2.112, 6.877, 25.753], [4.882, 6.642, 16.228], [3.863, 7.191, 23.938], [0.362, 7.19, 23.936], [9.113, 8.306, 24.22], [8.493, 10.095, 19.2], [0.974, 1.321, 17.925], [2.115, 3.06, 24.239], [9.114, 1.62, 25.761], [7.363, 7.19, 23.936], [7.365, 1.945, 23.945], [3.967, 4.895, 18.049], [9.407, 0.301, 21.542], [3.606, 6.356, 21.856], [5.616, 1.62, 25.762], [2.114, 9.682, 25.688], [0.292, 3.127, 19.922], [9.068, 3.139, 22.058], [3.858, 9.716, 23.734], [9.794, 6.879, 12.91], [9.191, 0.994, 16.668], [1.456, 5.17, 18.683], [0.295, 7.245, 17.858], [0.051, 7.914, 20.182], [4.289, 4.902, 20.778], [7.88, 3.466, 15.287], [1.351, 6.105, 12.046], [6.456, 5.18, 15.463], [9.451, 5.739, 21.642], [6.63, 4.322, 17.463], [9.882, 9.936, 13.766], [4.797, 1.222, 15.016], [0.484, 9.585, 16.794], [2.022, 6.137, 15.525], [5.54, 4.844, 19.023], [9.0, 7.338, 18.699], [2.722, 4.556, 11.811], [9.91, 1.216, 19.714], [2.731, 7.646, 17.676], [8.715, 5.639, 18.653], [0.444, 0.773, 13.194], [7.784, 6.42, 14.656], [8.022, 8.033, 17.272], [7.69, 7.757, 20.233], [3.514, 0.824, 20.995], [2.786, 2.666, 19.303], [8.948, 8.701, 12.316], [1.219, 7.89, 16.192], [2.002, 10.173, 12.981], [7.734, 10.032, 17.221], [3.481, 5.27, 16.201], [3.015, 2.171, 14.929], [8.226, 4.11, 12.772], [1.2, 3.48, 18.107], [2.349, 3.516, 16.479]]}, "structure_after_r2SCAN": {"cell_angstrom": [10.5, 10.5, 31.0], "elements": "Si O O O O Si O Si O O O O O O O O Si O O O O Si Si O Si Si Si Si O O O O O O O O O Si O O O Si Si O O O Si O Si Si Si Si O O Si O O O O O O O Si Si O O Si Si O Si O O O O O O O Hf O O O O O O Hf Hf Hf Hf Hf Hf Hf O O Hf Hf Hf Hf Hf Hf Hf Hf Hf Hf O O O O O Hf O O O Hf O O Hf O O O O O O O O O O O O O Hf O O Hf O O O O O Hf O O O O O O O O O O O O In In O O O O O O Nb Nb O In O O Nb O O O O O In Nb O In Nb In O Nb O", "tags": "000001100110010111111111100010001000000110111110011101001001010011111110221112121112121112222121111112212212211121221112221222122211222211122112111111111111111111111111111111111111", "positions_angstrom": [[9.438, 1.567, 7.374], [3.667, 6.087, 7.534], [10.252, 8.343, 5.754], [7.912, 2.169, 7.527], [0.241, 3.894, 8.655], [3.109, 8.858, 13.416], [8.627, 2.232, 19.344], [0.986, 3.529, 7.282], [6.335, 0.138, 7.289], [6.68, 5.439, 11.422], [5.737, 0.167, 11.289], [3.45, 8.221, 9.057], [4.907, 9.695, 5.397], [1.656, 2.347, 10.499], [9.073, 8.654, 8.253], [4.979, 4.191, 15.024], [9.71, 6.321, 14.359], [2.315, 2.274, 13.082], [10.616, 7.217, 15.383], [7.322, 9.319, 12.923], [4.65, 9.353, 13.349], [6.353, 6.833, 10.667], [0.722, 0.504, 16.596], [2.752, 7.518, 12.642], [9.882, 4.812, 9.677], [6.342, 1.71, 7.644], [2.511, 9.424, 8.467], [1.383, 8.343, 5.957], [10.526, 0.617, 11.368], [2.467, 2.821, 7.404], [5.47, 8.047, 7.337], [5.261, 2.635, 6.828], [6.664, 2.704, 11.468], [9.355, 0.16, 6.594], [1.267, 4.969, 6.608], [10.402, 2.577, 6.518], [9.43, 6.233, 8.994], [3.481, 10.419, 5.809], [10.253, 1.352, 8.768], [1.814, 10.357, 9.566], [5.458, 6.44, 9.386], [2.72, 5.62, 6.287], [2.735, 2.935, 11.597], [8.516, 4.013, 10.122], [5.858, 1.79, 9.187], [5.549, 7.941, 11.499], [9.265, 3.57, 14.02], [7.583, 8.795, 6.008], [6.082, 9.27, 6.473], [5.593, 1.702, 10.771], [5.862, 9.354, 12.26], [9.166, 7.711, 9.531], [2.229, 6.995, 5.523], [6.019, 9.454, 16.745], [9.071, 9.065, 6.665], [2.196, 9.582, 5.238], [10.031, 2.225, 13.703], [1.453, 8.596, 7.563], [3.56, 4.339, 5.621], [7.726, 7.636, 10.316], [3.37, 10.364, 7.449], [4.64, 9.434, 19.235], [4.518, 7.212, 8.346], [3.714, 2.834, 6.308], [10.469, 3.307, 17.355], [0.172, 5.065, 11.019], [5.55, 0.561, 16.487], [7.539, 4.051, 11.411], [10.177, 8.332, 10.607], [0.802, 1.064, 9.985], [4.143, 2.26, 11.169], [3.457, 1.497, 5.378], [0.862, 9.485, 23.805], [4.366, 1.712, 24.013], [2.75, 8.319, 22.19], [10.29, 4.792, 14.376], [3.977, 7.319, 20.274], [7.865, 0.239, 25.394], [2.609, 3.033, 22.176], [7.861, 9.485, 23.806], [2.196, 5.658, 21.293], [7.439, 4.809, 20.767], [1.634, 10.243, 20.163], [6.113, 6.646, 25.824], [7.762, 2.893, 21.102], [4.364, 0.238, 25.392], [0.826, 4.059, 21.671], [8.3, 9.452, 21.162], [2.145, 6.804, 19.459], [2.613, 8.076, 24.289], [9.614, 2.83, 24.309], [9.612, 4.204, 25.778], [2.614, 1.389, 25.829], [8.253, 6.294, 21.871], [6.114, 8.076, 24.289], [0.895, 9.115, 21.672], [5.166, 7.904, 17.836], [8.515, 2.7, 17.313], [3.256, 0.508, 19.09], [4.345, 2.657, 21.162], [4.755, 9.232, 21.274], [7.862, 5.496, 25.404], [4.363, 5.496, 25.403], [9.512, 8.134, 22.274], [9.612, 6.645, 25.824], [6.112, 9.45, 25.756], [2.785, 8.666, 15.037], [2.611, 4.204, 25.778], [6.114, 2.828, 24.31], [6.18, 6.606, 18.91], [1.45, 1.033, 15.271], [5.86, 7.565, 22.157], [0.863, 5.495, 25.402], [6.51, 10.135, 21.29], [4.361, 4.236, 23.824], [0.864, 0.239, 25.392], [4.2, 0.763, 17.345], [6.12, 2.598, 22.223], [6.997, 1.218, 17.028], [0.862, 4.237, 23.822], [6.113, 4.204, 25.778], [7.864, 4.238, 23.823], [6.054, 2.849, 19.731], [0.864, 1.714, 24.014], [9.616, 9.448, 25.757], [2.612, 6.645, 25.822], [5.31, 6.489, 16.284], [4.363, 6.96, 24.007], [0.862, 6.959, 24.006], [9.614, 8.075, 24.289], [8.945, 9.915, 19.26], [1.43, 1.155, 17.962], [2.615, 2.828, 24.309], [9.614, 1.388, 25.831], [7.863, 6.959, 24.006], [7.865, 1.714, 24.015], [4.461, 4.712, 18.076], [9.906, 0.099, 21.594], [4.064, 6.196, 21.896], [6.116, 1.388, 25.831], [2.614, 9.451, 25.757], [0.772, 2.957, 19.963], [9.559, 2.922, 22.115], [4.358, 9.484, 23.804], [10.086, 6.962, 12.937], [9.612, 0.857, 16.744], [1.958, 5.002, 18.666], [0.756, 7.103, 17.916], [0.547, 7.737, 20.252], [4.766, 4.731, 20.844], [8.291, 3.423, 15.358], [1.519, 6.109, 11.992], [6.883, 5.11, 15.541], [9.944, 5.527, 21.757], [7.121, 4.213, 17.558], [10.068, 9.914, 13.831], [5.172, 1.132, 15.036], [0.894, 9.436, 16.842], [2.47, 6.0, 15.582], [6.004, 4.698, 19.096], [9.467, 7.215, 18.751], [2.818, 4.513, 11.772], [10.379, 1.036, 19.757], [3.19, 7.539, 17.716], [9.221, 5.513, 18.763], [0.633, 0.712, 13.187], [8.156, 6.415, 14.736], [8.411, 7.886, 17.365], [8.182, 7.569, 20.319], [4.024, 0.638, 21.045], [3.274, 2.486, 19.361], [9.139, 8.729, 12.318], [1.659, 7.738, 16.233], [2.19, 10.114, 12.955], [8.153, 9.896, 17.28], [3.909, 5.074, 16.231], [3.34, 1.983, 14.858], [8.305, 4.075, 12.84], [1.654, 3.298, 18.137], [2.794, 3.335, 16.5]]}, "run_times": ["melt and quench of 2 cells with the learned potential PET-MAD, 64 runs (180 atoms): 2,372 to 5,645 s each on 4 vCPUs (AMD EPYC, Intel Xeon).", "r²SCAN relaxation, 128 runs (180 atoms): 135 to 1,018 s each on 16 vCPUs (AMD EPYC, Intel Xeon).", "HSE06 single point, 4 runs (180 atoms): 771 to 895 s each on 16 vCPUs (AMD EPYC)."]}